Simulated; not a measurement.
{"subject": "Diffusion of one H adatom on Co(0001)", "series": ["Adatoms on Co(0001), in which the adatom changes", "H adatoms on metals' close-packed faces, in which the substrate's metal changes"], "substrate": "The cell has Co₆₄ and one adatom, in 10.06 × 10.06 Å at 60°, and is 22.0 Å high. It was cut from the hcp crystal (a = 2.516 Å in RPBE, and r²SCAN+rVV10's c/a of 1.626), with close-packed rows along x, and its lowest 32 atoms are held. In RPBE the slab's moments of over 0.3 μB are all parallel. The clean slab was relaxed in each semilocal method, also from one random shake, which found nothing lower by over 0.02 eV. No other reconstruction was tried, whatever the real face does.", "method": {"RPBE": "Plane-wave PAW in the DFT code, with a cutoff of 510 eV (the middle of a smooth one), 3 × 3 k-points centred on Γ, Gaussian smearing of 0.15 eV extrapolated to zero, and a dipole correction. Spin is collinear, with a free moment. Each site and saddle is converged to 0.03 eV/Å on DFT's own forces, and each saddle's DFT curvature along its path is negative or nearly zero, unless a doubt says otherwise. Forces had an SCF tolerance of 1e-6 eV an atom, which is looser than the default. Each energy had the default, and the program's search for lower electronic states. In a magnetic slab that search keeps the order of the slab's moments.", "r²SCAN+rVV10": "Converged in the same way at its own lattice constant (-2.1%), with a cutoff of 510 eV. RPBE's points didn't give its barriers, so it had a search of its own, from those paths.", "search": "The learned potential PET-OMat-S v1.0.0, corrected to this case's 10 RPBE points, proposed the structures. From 6 unlike places it found 2 sites and traced 1 path between sites. Exchange with the surface's atoms isn't covered. Every energy here is DFT's, but which sites a saddle joins, and the stability of each point in other directions, rest on that corrected potential.", "left_out": "The energies have no zero-point or thermal part, and no spin–orbit coupling. The cell is neutral, and the surface has no defects but those named."}, "known_errors": ["Against 87 measured barriers on flat faces, mostly of metals, r²SCAN+rVV10's median error is 26% (0.08 eV), more often too high than too low, which misses our mark of 20%. Between cases that share an adatom or a substrate and differ by over 0.1 eV, it has the right order in 169 of 186 pairs, with a mean error of 47% of the mean difference. The measurements have errors too, and those of different laboratories sometimes differ severalfold. On the 67 that all three have, the median errors are 25% in r²SCAN+rVV10, 26% in PBEsol and 19% in RPBE.", "Against 26 measured adsorption energies of metal atoms, nearly all on metals, r²SCAN+rVV10's median error is 26% (0.53 eV; always guessing the measured median gives 15%), and it binds too strongly in 21. That misses our mark of 10%.", "A harder search from other starts, begun on another potential, was made for 24 random cases of this sort. It changed none of 31 barriers by over 0.03 eV, and 2 more had a value in only one of the searches. Rearranged structures are only met by chance, and it met one over 0.1 eV below the usual search's lowest in 1 of those cases. In one its lowest site was 1.6 eV (20%) higher.", "In 15 random cases on flat metals, two more layers with a finer k-mesh and more vacuum changed barriers by a mean of 0.01 eV (2% of their mean size) and at most 0.03 eV, and adsorption energies by a mean of 0.04 eV (1% or less of their mean size) and at most 0.14 eV. In 1 case the larger cell gave no barrier. In one more the two cells' lowest sites were unlike structures, 2.8 eV apart.", "In 11 random cases on flat metals, a wider cell changed barriers by a mean of 0.01 eV (3% of their mean size) and at most 0.07 eV, and adsorption energies by a mean of 0.04 eV (1% of their mean size) and at most 0.11 eV. In one more the two cells' lowest sites were unlike structures, 1.1 eV apart."], "meanings": "An adsorption energy is from the clean slab and the free atom, and is negative where the atom binds. A barrier for hopping is the highest saddle on the lowest route that was found from the adatom's lowest site to a copy of it, less that site's energy. A structure counts as rearranged, and not as a site, if an atom of the slab has left its place, or if the adatom lies over 2 Å below where it would touch the slab from above (by covalent radii).", "energies_eV": {"barrier for hopping, in the easiest direction": {"RPBE": 0.16, "r²SCAN+rVV10": 0.178}, "adsorption energy": {"RPBE": -2.69, "r²SCAN+rVV10": -3.022}}, "rates_per_second": {"about": "At 25, 100, 250 and 400 °C, for crossing one copy of that saddle from the site that its barrier counts from, by transition-state theory with no tunnelling or recrossing. Every method takes RPBE's prefactors, which treat the adatom alone, on a held slab, as a quantum harmonic oscillator. The prefactors haven't been checked against measurements, and an error of 0.1 eV in a barrier changes a rate 49-fold at 25 °C and 5.6-fold at 400 °C.", "hopping, in the easiest direction": {"prefactor": "2.0e13, 1.9e13, 1.8e13, 1.8e13 (from vibrations of 26.1, 26.1 and 32.9 THz at the site, and 33.5 and 36.8 THz across the saddle)", "RPBE": "3.9e10, 1.3e11, 5.3e11, 1.2e12", "r²SCAN+rVV10": "1.9e10, 7.5e10, 3.5e11, 8.5e11"}}, "routes_in_RPBE": {"barrier for hopping, in the easiest direction": "Routes of this height span the whole plane. On the corrected potential one of them has 2 moves, of 1.5 and 1.5 Å, and advances by (1.3, 2.2) Å."}, "sites_and_saddles_in_RPBE": {"lowest site": {"place": "an fcc hollow (above no atom of the second layer)", "nearest_neighbours_A": "3 Co at 1.75", "height_over_the_clean_slab's_outermost_atom_A": 0.99, "most_displaced_atom_of_the_slab": "Co, by 0.03 Å", "adatom's_Bader_charge_e": -0.34, "adatom's_Hirshfeld_moment_muB_along_the_top_layer's": -0.01, "change_in_the_work_function_eV": 0.0, "atoms_around_the_adatom_A": "H 0.00 0.00 0.00; Co -1.27 0.73 -0.96; Co 0.00 -1.46 -0.96; Co 1.27 0.73 -0.96; Co -2.53 -1.46 -1.00; Co 2.53 -1.46 -1.00; Co 0.00 2.92 -1.00; Co 0.00 1.45 -2.95; Co 1.26 -0.73 -2.95; Co -1.26 -0.73 -2.95; Co -3.77 0.73 -1.00; Co -1.26 -3.63 -1.00; Co 2.51 2.90 -1.00; Co 1.26 -3.63 -1.00; Co -2.51 2.90 -1.00; Co 3.77 0.73 -1.00; Co -2.51 1.45 -2.95; Co 0.00 -2.90 -2.95; Co 2.51 1.45 -2.95"}, "saddle of the hop": {"energy_over_the_lowest_site_eV": 0.16, "place": "a bridge", "nearest_neighbours_A": "2 Co at 1.68", "height_over_the_clean_slab's_outermost_atom_A": 1.12, "most_displaced_atom_of_the_slab": "Co, by 0.03 Å", "adatom's_Bader_charge_e": -0.31, "adatom's_Hirshfeld_moment_muB_along_the_top_layer's": 0.0, "change_in_the_work_function_eV": 0.0, "adatom's_rough_share_of_the_motion_along_the_path": 0.98, "atoms_around_the_adatom_A": "H 0.00 0.00 0.00; Co -0.62 1.11 -1.09; Co 0.65 -1.09 -1.09; Co -1.87 -1.08 -1.10; Co 1.90 1.10 -1.11; Co -0.61 -0.35 -3.08; Co -3.14 1.10 -1.12; Co -0.62 -3.27 -1.12; Co 0.64 3.28 -1.13; Co 3.17 -1.08 -1.13; Co 0.64 1.82 -3.08; Co 1.90 -0.36 -3.08; Co -1.87 3.27 -1.13; Co 1.90 -3.26 -1.13; Co 0.64 -2.53 -3.08; Co -1.87 1.82 -3.08"}, "other site 1": {"energy_over_the_lowest_site_eV": 0.024, "place": "an hcp hollow (above an atom of the second layer)", "nearest_neighbours_A": "3 Co at 1.76", "height_over_the_clean_slab's_outermost_atom_A": 1.02, "most_displaced_atom_of_the_slab": "Co, by 0.03 Å", "adatom's_Bader_charge_e": -0.34, "adatom's_Hirshfeld_moment_muB_along_the_top_layer's": 0.0, "change_in_the_work_function_eV": 0.0, "atoms_around_the_adatom_A": "H 0.00 0.00 0.00; Co -1.26 -0.73 -0.99; Co 0.00 1.46 -0.99; Co 1.26 -0.73 -0.99; Co 0.00 0.00 -2.98; Co -2.52 1.46 -1.02; Co 2.52 1.46 -1.02; Co 0.00 -2.92 -1.02; Co -1.25 2.18 -2.98; Co -2.51 0.00 -2.98; Co -1.26 -2.18 -2.98; Co 2.51 0.00 -2.98; Co 1.26 -2.18 -2.98; Co 1.26 2.18 -2.98; Co -3.77 -0.73 -1.03; Co -1.25 3.63 -1.03; Co 1.26 3.63 -1.03; Co -2.52 -2.90 -1.03; Co 2.52 -2.90 -1.02; Co 3.77 -0.73 -1.03"}}, "in_the_other_searches": {"r²SCAN+rVV10": {"lowest site": {"place": "an hcp hollow (above an atom of the second layer)", "nearest_neighbours_A": "3 Co at 1.75", "size_of_the_adatom's_moment_muB": 0.0}, "saddle of the easiest hop": {"place": "a bridge", "nearest_neighbours_A": "1 Co at 1.66, 1 Co at 1.67", "size_of_the_adatom's_moment_muB": 0.01}}}, "clean_surface": {"work_function_eV": {"RPBE": 4.75, "r²SCAN+rVV10": 5.11}, "top_layer's_d_band_centre_from_the_Fermi_level_eV": {"RPBE": {"Co": -1.36}}, "largest_Hirshfeld_moment_of_an_atom_muB": {"RPBE": 1.77, "r²SCAN+rVV10": 1.87}}, "free_atom": {"moment_muB": {"RPBE": 1.0, "r²SCAN+rVV10": 1.0}}, "run_times": ["r²SCAN+rVV10 relaxation of a bulk metal in the DFT code (2 atoms): 14 s on 8 vCPUs (AMD EPYC).", "r²SCAN+rVV10 relaxation of a clean slab (64 atoms): 1,000 s on 16 vCPUs (AMD EPYC).", "RPBE relaxation of a bulk metal in the DFT code (2 atoms): 13 s on 8 vCPUs (AMD EPYC).", "RPBE relaxation of a clean slab, 2 runs (64 atoms): 28 to 134 s each on 16 vCPUs (AMD EPYC).", "search for sites and paths on the learned potential PET-OMat-S v1.0.0 (65 atoms): 47 s on 8 vCPUs (AMD EPYC).", "RPBE single points that steer the search in the DFT code, 3 runs (65 atoms): 66 to 107 s each on 16 vCPUs (AMD EPYC).", "search for sites and paths on the learned potential PET-OMat-S v1.0.0, corrected to the DFT points so far, 4 runs (65 atoms): 70 to 128 s each on 8 vCPUs (AMD EPYC, Intel Xeon).", "RPBE points that settle a minimum, and its search for lower states, in the DFT code, 2 runs (65 atoms): 199 to 322 s each on 16 vCPUs (Intel Xeon).", "RPBE points that settle a saddle, and its search for lower states, in the DFT code (65 atoms): 317 s on 16 vCPUs (AMD EPYC).", "RPBE single point of a clean slab, with the search for lower states, in the DFT code (64 atoms): 461 s on 16 vCPUs (AMD EPYC 9755).", "RPBE states of a free atom in the DFT code (1 atoms): 10 s on 8 vCPUs (AMD EPYC).", "RPBE single points for the adatom's vibrations in the DFT code, 2 runs (65 atoms): 452 to 736 s each on 16 vCPUs (Intel Xeon).", "r²SCAN+rVV10 single point of a clean slab, with the search for lower states, in the DFT code (64 atoms): 250 s on 16 vCPUs (AMD EPYC).", "r²SCAN+rVV10 states of a free atom in the DFT code (1 atoms): 43 s on 8 vCPUs (AMD EPYC).", "r²SCAN+rVV10 points that settle a minimum, and its search for lower states, in the DFT code, 2 runs (65 atoms): 347 to 478 s each on 16 vCPUs (AMD EPYC, Intel Xeon 6975P-C).", "r²SCAN+rVV10 points that settle a saddle, and its search for lower states, in the DFT code (65 atoms): 604 s on 16 vCPUs (Intel Xeon).", "r²SCAN+rVV10 single points that steer the search in the DFT code (65 atoms): 187 s on 16 vCPUs (Intel Xeon)."]}